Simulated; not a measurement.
{"material": "amorphous SiO₂/largely crystalline HfO₂ with an oxide layer of 50% La and 50% Na, at 10.9×10¹⁴ cations/cm²", "family": "thinner and thicker dipole layers between amorphous silica and largely crystalline hafnia", "design": {"dopant": "Na", "codopant": "La", "share": 50, "cations": 12}, "added_cations_1e14_per_cm2": {"La": 5.44, "Na": 5.44}, "method": "Learned potentials made this structure. NEP89 quenched the two films, and PET-MAD relaxed them, and then, with every mass set to 25 u, melted the middle of the stack at 5000 K, held it at 3200 K for 4.5 ps, cooled it to 1400 K in 9 ps and then to 100 K, and relaxed it. r²SCAN at 500 eV (PAW, Γ point, dipole correction) then relaxed it for up to 12 steps, towards 0.12 eV/Å. Atoms tagged 0 stayed where the potentials put them, and those tagged 2 moved as one body. The undoped stacks' and crystalline oxides' values were calculated beforehand in the DFT code, with the same PAW files. A threshold shift is the vacuum step of a blank, which is the same stack with a layer of HfO₂, less this stack's. The blank's layer has as many cations as this one. What HSE06 adds to the blank is taken from a blank with eight. No cell was tested for whether bonds still join the silica to the hafnia.", "check_against_measurements": "At this dose the method failed its check. With La, Al and Y, mean shifts from the blank were 0.37 V off, where predicting no shift gives 0.29, though the three came out in the measured order. From the stack with no layer, which wasn't the check's zero, they were 0.20 V off. The measured values were interpolated or scaled from other doses, and the other elements and quantities are unchecked at this one. Measured with La alone, in other stacks: −55 mV for each 10¹⁴/cm² (Suarez-Segovia et al., IEEE Electron Device Letters), and −0.35 V from a cap of unknown dose (Sato et al., VLSI Symposium 2008). No measured shift was compared for Na.", "limits": "There is no silicon channel, gate metal or fixed charge, and the layer was put at the interface by hand. The potentials have no explicit long-range electrostatics. PET-MAD's energies favour large dipoles more than r²SCAN's do, so it probably exaggerates differences between layers. The slab's free faces can set its gap. The melt's height is fixed by an assumed volume for each oxide, which the added thickness mostly repeats.", "note": "This is one small glass. Its step scatters from glass to glass by 0.6 to 1.2 V, depending on the layer, so only the mean of many is a prediction. A state's shares are as the DFT code divides it among the atoms, and another division would give other shares.", "zero_of_the_shifts": "The blank only adds HfO₂ to HfO₂, which should shift nothing, yet its vacuum step lies 0.41 ± 0.05 V from that of the stack with no layer, for an unknown cause. So the zero of these shifts is unsure by about that much, and those from the blank were mostly more negative than the measured ones.", "threshold_shift_of_all_cells_V": {"mean": -1.613, "standard_error": 0.081, "cells": 126, "mean_from_the_stack_with_no_layer": -1.198}, "r2SCAN": {"vacuum_step_hafnia_less_silica_eV": 0.186, "slab_gap_eV": 4.023, "highest_filled_state_shares": {"O": 0.95, "Si": 0.0, "Hf": 0.04, "La": 0.0, "Na": 0.0}, "lowest_empty_state_shares": {"O": 0.67, "Si": 0.16, "Hf": 0.01, "La": 0.02, "Na": 0.14}, "threshold_shift_V": -2.508, "largest_force_left_eV_per_angstrom": 0.095, "dopants": {"La": {"effective_coordination_number": 5.89, "oxygen_bond_angstrom": 2.457, "share_of_its_oxygens_on_Si": 0.52, "share_of_its_oxygens_on_Hf": 0.64}, "Na": {"effective_coordination_number": 4.65, "oxygen_bond_angstrom": 2.438, "share_of_its_oxygens_on_Si": 0.71, "share_of_its_oxygens_on_Hf": 0.39}}, "Si_O_Si_bridges": 39, "oxygens_on_one_Si": 18, "O_O_bonds": 0}, "structure_from_the_learned_potentials": {"cell_angstrom": [10.5, 10.5, 30.0], "elements": "O O O O O Si Si O Si Si Si Si O O O O O O Si O O O Si O Si Si O Si Si O O O O O O Si O O O O Si O O O O Si Si Si O O O Si Si Si O O O O O O O Si O O O Si O O Si Si O O Hf Hf O Hf Hf O Hf O O O O O Hf O O O O Hf O O Hf Hf Hf Hf Hf O Hf O O Hf Hf O O O O O O O O Hf O O Hf O Hf O O O O O Hf O O Hf O O O O O Hf O O O O Hf O Hf O O O Hf O O O La La Na O Na O O O O O La La Na Na O O O La Na Na O La", "tags": "111000101010110100111100010011000101110011101011010100111101110001110000212121122211121111122121111122212111222222222221211111122122211121121222111111111111111111111111", "positions_angstrom": [[7.76, 0.672, 10.16], [1.255, 7.906, 9.705], [9.964, 5.12, 13.014], [3.056, 2.138, 5.344], [9.836, 2.84, 7.636], [6.588, 8.017, 8.593], [0.848, 4.71, 12.354], [6.633, 6.939, 7.389], [2.785, 8.271, 9.403], [5.746, 5.693, 6.901], [6.416, 6.799, 11.528], [9.728, 3.36, 6.082], [9.321, 9.272, 10.564], [6.817, 3.431, 17.854], [7.892, 8.933, 8.439], [9.671, 10.469, 15.345], [4.562, 0.267, 6.511], [6.863, 2.815, 7.576], [8.327, 9.841, 16.028], [5.359, 3.036, 9.964], [7.776, 7.474, 12.117], [6.33, 7.302, 9.994], [1.737, 2.535, 6.177], [1.404, 1.349, 7.254], [3.181, 6.99, 6.757], [0.584, 6.448, 9.972], [0.522, 5.616, 8.586], [4.098, 9.515, 7.378], [9.285, 7.967, 11.565], [7.098, 0.418, 15.64], [2.936, 9.624, 8.529], [5.341, 8.984, 8.267], [10.031, 4.957, 6.207], [0.973, 3.302, 11.572], [1.696, 6.51, 6.355], [0.671, 1.738, 11.331], [0.316, 4.069, 15.714], [6.159, 5.191, 11.431], [3.284, 7.019, 8.391], [5.412, 4.876, 8.262], [4.115, 8.645, 12.288], [0.564, 1.641, 9.712], [9.621, 6.72, 10.552], [1.871, 3.975, 6.946], [1.564, 1.675, 17.382], [6.883, 3.196, 5.982], [6.066, 3.545, 11.418], [1.58, 3.512, 14.808], [3.531, 8.483, 6.255], [1.933, 4.644, 13.604], [0.426, 2.668, 5.222], [6.733, 4.38, 16.503], [5.512, 3.273, 8.377], [0.095, 1.511, 8.209], [1.468, 5.706, 11.137], [10.121, 8.238, 12.883], [3.696, 8.328, 10.698], [5.065, 2.947, 12.485], [6.562, 4.777, 5.852], [7.392, 0.944, 12.962], [9.666, 1.455, 11.949], [8.646, 10.078, 9.315], [9.449, 0.382, 8.111], [4.343, 6.039, 6.176], [8.344, 2.953, 5.374], [8.059, 1.432, 11.6], [7.582, 2.99, 11.366], [5.248, 7.4, 12.476], [0.892, 5.282, 7.047], [4.426, 1.811, 6.135], [4.299, 2.592, 7.558], [5.72, 2.302, 5.286], [7.473, 1.695, 24.348], [0.179, 3.19, 17.665], [2.22, 0.552, 24.768], [0.455, 4.985, 20.129], [3.972, 1.702, 24.348], [5.799, 10.228, 18.575], [7.607, 9.941, 19.806], [2.217, 5.805, 24.776], [0.469, 2.955, 22.769], [9.22, 8.245, 24.717], [7.559, 8.026, 19.205], [1.183, 8.269, 15.466], [3.698, 5.655, 20.6], [5.724, 0.551, 24.771], [4.168, 4.545, 19.109], [4.719, 7.396, 19.916], [9.041, 2.161, 17.008], [6.534, 7.073, 20.743], [9.35, 4.418, 21.23], [0.467, 5.48, 22.961], [3.967, 6.955, 24.346], [3.297, 0.729, 17.223], [9.22, 9.613, 23.239], [4.211, 9.6, 19.734], [8.706, 6.444, 18.286], [5.642, 5.235, 21.279], [6.902, 1.404, 17.537], [9.305, 9.548, 20.973], [9.217, 5.803, 24.778], [0.469, 1.698, 24.349], [5.721, 9.616, 23.243], [2.878, 8.34, 13.216], [5.719, 5.807, 24.775], [2.261, 9.615, 21.047], [0.376, 2.729, 19.676], [2.212, 4.27, 21.142], [7.472, 0.23, 22.95], [5.719, 2.994, 24.723], [9.22, 2.99, 24.731], [2.219, 9.619, 23.239], [2.216, 8.246, 24.712], [0.469, 8.206, 22.759], [7.47, 6.952, 24.348], [0.469, 0.233, 22.953], [9.219, 4.362, 23.256], [7.479, 2.953, 22.77], [5.716, 8.248, 24.718], [3.069, 6.545, 16.847], [3.97, 8.207, 22.759], [7.158, 5.729, 19.424], [1.603, 7.851, 17.289], [1.919, 6.724, 20.312], [0.72, 9.01, 18.703], [3.426, 4.674, 17.287], [10.327, 6.867, 17.148], [7.474, 8.202, 22.761], [3.969, 5.48, 22.962], [4.982, 1.743, 16.852], [3.973, 0.233, 22.955], [5.72, 4.368, 23.253], [2.221, 2.993, 24.723], [3.299, 9.223, 17.89], [9.897, 6.785, 19.986], [9.46, 4.596, 18.632], [0.468, 6.954, 24.345], [7.601, 1.41, 19.488], [0.58, 8.373, 20.545], [9.218, 0.547, 24.769], [5.974, 9.404, 21.024], [7.472, 5.479, 22.962], [2.217, 4.366, 23.252], [3.971, 2.955, 22.766], [6.944, 3.329, 15.25], [1.769, 0.72, 11.841], [9.056, 2.241, 14.669], [9.714, 6.749, 14.856], [3.154, 6.526, 14.455], [5.283, 5.109, 16.475], [3.788, 5.393, 10.185], [4.837, 10.052, 12.531], [8.29, 10.074, 17.672], [1.011, 2.127, 14.222], [3.527, 0.946, 19.412], [1.577, 4.64, 18.272], [1.939, 1.788, 20.854], [1.382, 10.081, 13.965], [5.3, 7.404, 17.401], [6.917, 9.248, 13.498], [3.296, 0.312, 15.273], [2.95, 3.496, 15.671], [8.029, 8.358, 15.496], [5.196, 1.542, 14.394], [3.905, 1.155, 11.143], [10.365, 0.264, 17.74], [7.875, 5.582, 16.536], [7.494, 3.619, 20.202]]}, "structure_after_r2SCAN": {"cell_angstrom": [10.5, 10.5, 30.0], "elements": "O O O O O Si Si O Si Si Si Si O O O O O O Si O O O Si O Si Si O Si Si O O O O O O Si O O O O Si O O O O Si Si Si O O O Si Si Si O O O O O O O Si O O O Si O O Si Si O O Hf Hf O Hf Hf O Hf O O O O O Hf O O O O Hf O O Hf Hf Hf Hf Hf O Hf O O Hf Hf O O O O O O O O Hf O O Hf O Hf O O O O O Hf O O Hf O O O O O Hf O O O O Hf O Hf O O O Hf O O O La La Na O Na O O O O O La La Na Na O O O La Na Na O La", "tags": "111000101010110100111100010011000101110011101011010100111101110001110000212121122211121111122121111122212111222222222221211111122122211121121222111111111111111111111111", "positions_angstrom": [[7.786, 0.642, 10.147], [1.29, 7.885, 9.745], [10.058, 4.967, 12.928], [3.056, 2.138, 5.344], [9.836, 2.84, 7.636], [6.588, 8.017, 8.593], [0.954, 4.58, 12.289], [6.633, 6.939, 7.389], [2.805, 8.268, 9.405], [5.746, 5.693, 6.901], [6.507, 6.751, 11.504], [9.728, 3.36, 6.082], [9.364, 9.24, 10.543], [7.031, 3.134, 17.736], [7.892, 8.933, 8.439], [9.792, 10.202, 15.2], [4.562, 0.267, 6.511], [6.863, 2.815, 7.576], [8.456, 9.582, 15.911], [5.406, 3.012, 9.954], [7.85, 7.448, 12.089], [6.368, 7.272, 9.981], [1.737, 2.535, 6.177], [1.404, 1.349, 7.254], [3.181, 6.99, 6.757], [0.63, 6.416, 9.983], [0.522, 5.616, 8.586], [4.098, 9.515, 7.378], [9.355, 7.93, 11.538], [7.226, 0.162, 15.557], [2.936, 9.624, 8.529], [5.341, 8.984, 8.267], [10.031, 4.957, 6.207], [1.14, 3.197, 11.481], [1.696, 6.51, 6.355], [0.752, 1.637, 11.308], [0.502, 3.771, 15.631], [6.249, 5.148, 11.403], [3.284, 7.019, 8.391], [5.412, 4.876, 8.262], [4.196, 8.562, 12.237], [0.587, 1.589, 9.691], [9.656, 6.678, 10.526], [1.871, 3.975, 6.946], [1.768, 1.329, 17.238], [6.883, 3.196, 5.982], [6.124, 3.504, 11.407], [1.747, 3.287, 14.677], [3.531, 8.483, 6.255], [2.037, 4.508, 13.534], [0.426, 2.668, 5.222], [6.943, 4.111, 16.411], [5.512, 3.273, 8.377], [0.095, 1.511, 8.209], [1.532, 5.638, 11.103], [10.249, 8.14, 12.821], [3.783, 8.255, 10.647], [5.116, 2.913, 12.466], [6.562, 4.777, 5.852], [7.463, 0.856, 12.918], [9.726, 1.426, 11.909], [8.671, 10.055, 9.31], [9.449, 0.382, 8.111], [4.343, 6.039, 6.176], [8.344, 2.953, 5.374], [8.115, 1.394, 11.573], [7.636, 2.946, 11.348], [5.327, 7.327, 12.445], [0.892, 5.282, 7.047], [4.426, 1.811, 6.135], [4.299, 2.592, 7.558], [5.72, 2.302, 5.286], [7.738, 1.303, 24.217], [0.376, 2.848, 17.56], [2.485, 0.159, 24.636], [0.721, 4.649, 19.999], [4.238, 1.31, 24.217], [6.003, 9.92, 18.48], [7.842, 9.61, 19.699], [2.482, 5.413, 24.644], [0.735, 2.563, 22.638], [9.485, 7.852, 24.586], [7.793, 7.707, 19.078], [1.37, 8.052, 15.411], [3.95, 5.305, 20.47], [5.99, 0.159, 24.64], [4.4, 4.238, 18.956], [4.952, 7.052, 19.775], [9.227, 1.851, 16.908], [6.766, 6.739, 20.617], [9.639, 4.057, 21.107], [0.733, 5.088, 22.83], [4.233, 6.563, 24.214], [3.503, 0.387, 17.156], [9.486, 9.22, 23.108], [4.429, 9.233, 19.643], [8.942, 6.125, 18.198], [5.895, 4.913, 21.152], [7.067, 1.098, 17.467], [9.55, 9.193, 20.852], [9.483, 5.411, 24.647], [0.735, 1.306, 24.217], [5.987, 9.224, 23.112], [2.96, 8.183, 13.131], [5.985, 5.415, 24.644], [2.533, 9.224, 20.918], [0.575, 2.364, 19.54], [2.468, 3.913, 21.003], [7.738, -0.162, 22.819], [5.985, 2.601, 24.592], [9.486, 2.598, 24.6], [2.484, 9.226, 23.108], [2.482, 7.854, 24.58], [0.734, 7.814, 22.627], [7.736, 6.56, 24.216], [0.734, -0.159, 22.822], [9.485, 3.97, 23.125], [7.745, 2.56, 22.638], [5.982, 7.855, 24.586], [3.249, 6.205, 16.706], [4.236, 7.815, 22.628], [7.402, 5.402, 19.302], [1.822, 7.533, 17.194], [2.162, 6.371, 20.138], [0.937, 8.707, 18.601], [3.64, 4.343, 17.146], [10.545, 6.557, 17.031], [7.74, 7.81, 22.63], [4.234, 5.087, 22.831], [5.125, 1.506, 16.814], [4.239, -0.159, 22.824], [5.985, 3.975, 23.122], [2.487, 2.6, 24.592], [3.537, 8.861, 17.788], [10.139, 6.444, 19.88], [9.702, 4.276, 18.515], [0.734, 6.562, 24.214], [7.815, 1.08, 19.386], [0.819, 8.021, 20.425], [9.484, 0.154, 24.638], [6.213, 9.036, 20.905], [7.737, 5.087, 22.83], [2.482, 3.973, 23.121], [4.237, 2.563, 22.635], [7.123, 3.095, 15.131], [1.816, 0.545, 11.731], [9.192, 2.003, 14.599], [9.853, 6.565, 14.785], [3.312, 6.363, 14.363], [5.492, 4.831, 16.368], [3.887, 5.511, 10.3], [4.894, 9.976, 12.466], [8.482, 9.776, 17.55], [1.17, 1.935, 14.022], [3.724, 0.582, 19.31], [1.811, 4.269, 18.137], [2.11, 1.399, 20.738], [1.51, 9.893, 13.916], [5.503, 7.072, 17.294], [6.967, 9.167, 13.482], [3.487, 0.061, 15.183], [3.166, 3.218, 15.459], [8.131, 8.114, 15.356], [5.28, 1.446, 14.369], [3.959, 1.129, 11.167], [10.569, -0.082, 17.567], [8.087, 5.305, 16.436], [7.778, 3.291, 20.087]]}, "run_times": ["melt and quench of 2 cells with the learned potential PET-MAD, 64 runs (168 atoms): 3,001 to 10,819 s each on 4 vCPUs (AMD EPYC, Intel Xeon).", "r²SCAN relaxation, 126 runs (168 atoms): 140 to 1,086 s each on 16 vCPUs (AMD EPYC, Intel Xeon).", "HSE06 single point, 4 runs (168 atoms): 629 to 934 s each on 16 vCPUs (AMD EPYC, Intel Xeon)."]}